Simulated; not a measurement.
{"material": "amorphous C₅₅H₃₃Si₁₂ at 2.372 g/cm³", "family": "covalent amorphous films", "design": {"base": "C", "second": "Si", "second_percent": 12, "third": "H", "third_percent": 33, "fourth": null, "fourth_percent": 0, "packing": 95}, "nominal_atomic_percent": {"C": 55.0, "H": 33.0, "Si": 12.0}, "method": "Learned potentials (NEPs) cooled 6 melts of about 132 atoms (starting temperature 4000 K) at 8.8 to 35 K/ps, at the design's density. Of several coolings of each, the amorphous one of lowest energy was annealed by the learned potential PET-MAD. The amorphous ones were 4 from NEP89. r²SCAN+rVV10 then relaxed each glass's atoms at 0 K. Springs hindered gas molecules from forming while it was hot, and where there is Si they also hinder any O from bonding to C or H. The density is an input. So fast a quench leaves far more dangling bonds than a real film has, and the composition may really crystallise or unmix. VASP then calculated the cells in r²SCAN+rVV10 at one k-point, without spin. A cell counts as relaxed if no force is over 0.15 eV/Å. A learned potential proposes how the ions follow a strain or a field, and directions in which it slides are pinned. That can leave one cell's modulus a fifth too high. The moduli are Voigt's averages, an upper bound. Neighbours are counted within 0.4 Å of the sum of their covalent radii but not across four-membered rings, and their means are over the atoms other than hydrogen. The mean bond length averages each kind of bond's median, and leaves out bonds to hydrogen. The formation energy is from the elements' crystals and molecules, whose runs had their own cutoff and k-meshes, with no correction. The electrons' responses are plain r²SCAN's. The spectrum is of independent electrons on a finer mesh, with the empty bands raised by HSE06's shift. The index is at 633 nm, from ε∞ in a finite field, with that spectrum's dispersion. A defect's absorption can pull a cell's index below √ε∞.", "check_against_measurements": {"summary": "Against measurements on deposited films, at their measured densities, this method's mean error, and its root-mean-square error in a change, were: Young's modulus 15% high and 31% (9 cases, and 4 with no value); index 31% high and 76% (10 cases, and 7 with no value); dielectric constant κ 4% low and 23% (13 cases, and 1 with no value). Over amorphous materials of all sorts, they were 1% high and 2% for 50 bond lengths, and 1% high and 13% for 53 coordination numbers. The index did no better than predicting no change. No formation energy or thermal conductivity was compared.", "properties": {"Young's modulus": {"bar": "missed, with an error in a change of 31%, against a bar of 22% and 143% for predicting no change", "least_change_taken_as_resolved": "37%"}, "dielectric constant κ": {"bar": "missed, with an error in a change of 23%, against a bar of 15% and 40% for predicting no change", "least_change_taken_as_resolved": "27%"}, "mean bond length": {"bar": "missed, with an error in a change of 2.7% among films, against a bar of 2% and 22% for predicting no change", "least_change_taken_as_resolved": "4%"}, "mean coordination number": {"bar": "missed, with an error in a change of 13% (15% among films), against a bar of 10% and 69% for predicting no change", "least_change_taken_as_resolved": "17%"}}, "failed": {"refractive index": "an error in a change of 76%, against a bar of 3.5% and 18% for predicting no change"}}, "density_g_per_cm3": {"mean": 2.372, "standard_error": 0.0, "cells": 4}, "youngs_modulus_gpa": {"mean": 204.503, "standard_error": 6.361, "cells": 4}, "mean_coordination": {"mean": 3.653, "standard_error": 0.03, "cells": 4}, "mean_bond_length_angstrom": {"mean": 1.672, "standard_error": 0.008, "cells": 4}, "formation_energy_ev_per_atom": {"mean": 0.274, "standard_error": 0.012, "cells": 4}, "pressure_gpa": {"mean": 12.502, "standard_error": 1.405, "cells": 4}, "reuss_lower_bound_on_youngs_modulus_gpa": 182.971, "neighbours": {"C": {"C": {"number": 2.45, "median_distance_angstrom": 1.477}, "H": {"number": 0.571, "median_distance_angstrom": 1.09}, "Si": {"number": 0.512, "median_distance_angstrom": 1.886}}, "H": {"C": {"number": 0.948, "median_distance_angstrom": 1.09}, "Si": {"number": 0.063, "median_distance_angstrom": 1.499}}, "Si": {"C": {"number": 2.349, "median_distance_angstrom": 1.886}, "H": {"number": 0.175, "median_distance_angstrom": 1.499}, "Si": {"number": 1.683, "median_distance_angstrom": 2.386}}}, "notes_on_the_results": {"remarks": ["2 of the 6 melts ended with crystallites or stacked layers, and are left out.", "Cell 1 gave no response to a field. The electrons didn't reach self-consistency.", "Cell 2 gave no response to a field. Its ε∞ was very uneven or far too large, as a level in the gap can make it, and is left out.", "HSE06's highest filled and lowest empty levels at Γ, which may be a defect's, lie 0.57, 0.58 eV apart in the cells. It puts the six levels on each side of the gap 0.55 eV further apart, on average, than r²SCAN does."]}, "run_times": ["melt and quenches on learned NEPs in LAMMPS, and an anneal on PET-MAD-S 1.6, 6 runs (127 to 133 atoms): 4,499 to 6,171 s each on 4 vCPUs (Intel Xeon).", "r²SCAN+rVV10 relaxation in VASP, 4 runs (127 to 133 atoms): 420 to 836 s each on 16 vCPUs (AMD EPYC, Intel Xeon).", "r²SCAN response to a field in VASP, with no result: 3,375 s on 16 vCPUs (AMD EPYC).", "r²SCAN+rVV10 elastic constants in VASP, 4 runs (127 to 133 atoms): 607 to 1,584 s each on 16 vCPUs (AMD EPYC, Intel Xeon).", "HSE06 levels in VASP, 2 runs (127 to 133 atoms): 54 to 71 s each on 16 vCPUs (AMD EPYC, Intel Xeon).", "r²SCAN optical spectrum in VASP, 2 runs (127 to 133 atoms): 249 to 333 s each on 16 vCPUs (AMD EPYC).", "r²SCAN response to a field in VASP (127 atoms): 1,127 s on 16 vCPUs (Intel Xeon).", "r²SCAN+rVV10 force constants in VASP (127 atoms): 714 s on 16 vCPUs (Intel Xeon)."]}